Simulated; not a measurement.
{"material": "BaRu2As2", "space_group": "I4/mmm (139)", "method": "Plane-wave PAW DFT in our DFT code, on a perfect, fully ordered crystal, which may really be disordered, or stable only at another pressure or temperature. The main method, r²SCAN, relaxed it at 0 K within its space group, and searched its primitive cell for a lower electronic or magnetic state. Its Fermi surface is in r²SCAN, PBEsol, LAK (the meta-GGA of Lebeda, Aschebrock and Kümmel), HSE06 and r²SCAN with spin–orbit coupling, all from that structure and any moments, with no further search. Spin–orbit coupling is left out unless it's named. The interpolated bands were cut into sheets at a row of energies, for a thermal mean at 295 K, and Chambers's formula was summed over the electrons' semiclassical orbits on them, without magnetic breakdown. Except in any section on phonons, the scattering isn't calculated. Every state is assumed to have either the same mean free path λ or the same relaxation time, whose size then cancels from the weak-field Hall coefficient.", "definitions": "The Hall tensor R is that of E = (R B) × J, and is negative for electrons. Its mean is a third of its trace. The Hall density is 1/|eR|, from that mean, and counts the carriers only for a single round pocket. ρλ is the resistivity times an equal path, and its mean is that of the mean conductivity. The Hall mobility is the size of the mean R over the mean resistivity, so in an anisotropic metal it mixes directions. It's left out where the anisotropy is extreme, or puts it above the mobility for every choice of axes. The ballistic conductance is per area of the named plane. x lies along a, y in the plane of a and b, and z at right angles to both.", "tests": "Our tests, as shares of a Hall tensor's largest component (or of 0.5e-10 m³/C, if that is more), for assumed scattering: in the main method, finer meshes and sheets moved about 4,000 metals' tensors at 0 K by a median 0.3%, about one in 100 by over 10%, and the worst by 56%. Our own sum over the triangles stands in for the orbits where the usual sheets failed, where ρλ differs over tenfold between directions, or where the tensors at 0 and 295 K lie very far apart. In PBEsol, VASP with BoltzTraP2 repeated 131 cells of up to 8 atoms within a median 2.5% for equal paths and 5% for equal times, though a tenth were over about 20% off, and the worst 73%. The finer settings moved the mean transverse magnetoresistance at 100 T nm by a median 0.3% of itself and up to 20%, where it's over 0.001%. HSE06's k-mesh is twice as coarse as the others', and neither it nor the phonons' meshes were tested.", "lab_check": "Our Hall coefficients missed their lab check, which was fixed beforehand for equal paths. In 15 nonmagnetic compounds at room temperature, two of them silicides and none an aluminide, the main method's differed from the measured ones by a median 59%, with one sign wrong, and 5 of 14 elements' signs were wrong too. For equal times the compounds' differed by 57%, with no sign wrong. With the phonons' own scattering they differed by 39%, with no sign wrong, in the 14 that gave a value. Most of the measurements are of films or were read off figures, and three doubtful ones were left out. Other studies of three of our worst misses, which we looked for only afterwards, differ from those used by up to tenfold and lie nearer to ours, so these figures may overstate our errors up to twofold.", "series": ["Crystals in I4/mmm with 2 As, 2 Ru and 1 X in the primitive cell: Hall coefficients", "Crystals in I4/mmm with 2 As, 1 Ba and 2 X in the primitive cell: Hall coefficients"], "with_the_phonons'_scattering": "Its phonons weren't calculated, so its stability is unchecked too.", "Hall_coefficient_at_295_K_for_assumed_scattering_1e-10_m3_C": {"r²SCAN": {"equal_mean_free_paths": {"field along a": 6.3, "field along c": -4.24, "mean": 2.79}, "equal_relaxation_times": {"field along a": 5.62, "field along c": -9.11, "mean": 0.707}}, "PBEsol": {"equal_mean_free_paths": {"field along a": 6.36, "field along c": -5.41, "mean": 2.44}, "equal_relaxation_times": {"field along a": 5.71, "field along c": -9.21, "mean": 0.735}}, "LAK": {"equal_mean_free_paths": {"field along a": 5.83, "field along c": -3.04, "mean": 2.87}, "equal_relaxation_times": {"field along a": 5.39, "field along c": -8.31, "mean": 0.823}}, "HSE06": {"equal_mean_free_paths": {"field along a": 8.13, "field along c": -10.1, "mean": 2.06}, "equal_relaxation_times": {"field along a": 6.86, "field along c": -14.2, "mean": -0.159}}, "r²SCAN with spin–orbit coupling": {"equal_mean_free_paths": {"field along a": 5.84, "field along c": -3.77, "mean": 2.64}, "equal_relaxation_times": {"field along a": 5.63, "field along c": -8.86, "mean": 0.797}}}, "its_mean_for_equal_paths": {"sign": "All 5 methods with a value have it positive, though they share that assumption.", "range_across_methods_1e-10_m3_C": 0.81, "as_percent_of_their_mean_size": 32.0, "equal_times_give_the_opposite_sign_in": ["HSE06"]}, "from_that_mean": {"r²SCAN": {"sign": "as of holes", "Hall_density_1e22_per_cm3": 2.24, "Hall_density_per_atom": 0.481, "Hall_mobility_for_each_nm_of_path_cm2_V_s": 1.03}, "PBEsol": {"sign": "as of holes", "Hall_density_1e22_per_cm3": 2.56, "Hall_density_per_atom": 0.55, "Hall_mobility_for_each_nm_of_path_cm2_V_s": 0.902}, "LAK": {"sign": "as of holes", "Hall_density_1e22_per_cm3": 2.17, "Hall_density_per_atom": 0.467, "Hall_mobility_for_each_nm_of_path_cm2_V_s": 1.08}, "r²SCAN with spin–orbit coupling": {"sign": "as of holes", "Hall_density_1e22_per_cm3": 2.36, "Hall_density_per_atom": 0.508, "Hall_mobility_for_each_nm_of_path_cm2_V_s": 0.986}}, "by_band_in_r²SCAN_for_equal_paths": {"about": "The bands near the Fermi level, upwards in energy, but for those with next to no part. Two that a screw axis sticks together on a face of the zone count as one.", "bands": [{"percent_of_the_conductivity": 0.0, "part_of_the_mean_Hall_coefficient_1e-10_m3_C": 0.006}, {"percent_of_the_conductivity": 13.7, "part_of_the_mean_Hall_coefficient_1e-10_m3_C": 2.17}, {"percent_of_the_conductivity": 36.7, "part_of_the_mean_Hall_coefficient_1e-10_m3_C": 4.34}, {"percent_of_the_conductivity": 26.3, "part_of_the_mean_Hall_coefficient_1e-10_m3_C": -1.82}, {"percent_of_the_conductivity": 23.2, "part_of_the_mean_Hall_coefficient_1e-10_m3_C": -1.91}]}, "magnetoresistance": {"about": "The rise of the resistivity in a field, in % and to no finer than 0.001, for equal paths. It depends only on the field times the path. A mean is over fields and currents along x, y and z. These values have no lab check.", "transverse_mean": {"r²SCAN": {"100 T nm": 0.43, "1000 T nm": 24.0}, "PBEsol": {"100 T nm": 0.43, "1000 T nm": 23.0}, "LAK": {"100 T nm": 0.45, "1000 T nm": 26.0}, "HSE06": {"100 T nm": 0.43, "1000 T nm": 22.0}, "r²SCAN with spin–orbit coupling": {"100 T nm": 0.39, "1000 T nm": 25.0}}, "longitudinal_mean": {"r²SCAN": {"100 T nm": 0.14, "1000 T nm": 4.7}, "PBEsol": {"100 T nm": 0.15, "1000 T nm": 5.1}, "LAK": {"100 T nm": 0.14, "1000 T nm": 4.7}, "HSE06": {"100 T nm": 0.14, "1000 T nm": 4.3}, "r²SCAN with spin–orbit coupling": {"100 T nm": 0.12, "1000 T nm": 4.5}}, "in_r²SCAN_at_100_T_nm": {"field along x": {"current along x": 0.11, "current along y": 0.19, "current along z": 0.4}, "field along y": {"current along x": 0.19, "current along y": 0.11, "current along z": 0.4}, "field along z": {"current along x": 0.71, "current along y": 0.71, "current along z": 0.2}}}, "Fermi_surface": {"r²SCAN": {"rho_lambda_1e-16_ohm_m2": {"along a": 23.4, "along c": 38.9, "mean": 26.9}, "mean_speed_1e5_m_s": 4.87, "ballistic_conductance_1e15_S_m2": {"(001)": 0.206, "(100)": 0.305, "(110)": 0.295, "(101)": 0.3, "(111)": 0.291}}, "PBEsol": {"rho_lambda_1e-16_ohm_m2": {"along a": 24.2, "along c": 35.3, "mean": 27.0}, "mean_speed_1e5_m_s": 4.67, "ballistic_conductance_1e15_S_m2": {"(001)": 0.218, "(100)": 0.298, "(110)": 0.286, "(101)": 0.296, "(111)": 0.284}}, "LAK": {"rho_lambda_1e-16_ohm_m2": {"along a": 22.4, "along c": 42.7, "mean": 26.6}, "mean_speed_1e5_m_s": 4.9, "ballistic_conductance_1e15_S_m2": {"(001)": 0.197, "(100)": 0.315, "(110)": 0.305, "(101)": 0.308, "(111)": 0.3}}, "HSE06": {"rho_lambda_1e-16_ohm_m2": {"along a": 28.5, "along c": 35.8, "mean": 30.6}, "mean_speed_1e5_m_s": 5.73, "ballistic_conductance_1e15_S_m2": {"(001)": 0.199, "(100)": 0.253, "(110)": 0.244, "(101)": 0.256, "(111)": 0.245}}, "r²SCAN with spin–orbit coupling": {"rho_lambda_1e-16_ohm_m2": {"along a": 22.9, "along c": 40.1, "mean": 26.8}, "mean_speed_1e5_m_s": 4.79, "ballistic_conductance_1e15_S_m2": {"(001)": 0.203, "(100)": 0.309, "(110)": 0.3, "(101)": 0.304, "(111)": 0.295}}}, "at_0_K": {"Hall_coefficient_1e-10_m3_C": {"r²SCAN": {"equal_mean_free_paths": {"field along a": 6.67, "field along c": -4.59, "mean": 2.92}, "equal_relaxation_times": {"field along a": 5.71, "field along c": -9.21, "mean": 0.734}}}, "largest_change_of_a_component_with_finer_meshes_and_sheets_in_r²SCAN": {"equal_mean_free_paths": {"1e-10_m3_C": 0.01, "percent_of_the_largest_component": 0.2}, "equal_relaxation_times": {"1e-10_m3_C": 0.004, "percent_of_the_largest_component": 0.0}}}, "second_code": {"method": "VASP 6.6.1's PBEsol bands on the same structure, interpolated by BoltzTraP2 and summed at 295 K by our own code. That interpolation converges slowly where bands cross, so its values on a coarser mesh are given too.", "Hall_coefficient_1e-10_m3_C_from_4232_distinct_k_points": {"equal_mean_free_paths": {"field along a": 6.35, "field along c": -5.45, "mean": 2.42}, "equal_relaxation_times": {"field along a": 5.72, "field along c": -9.25, "mean": 0.73}}, "Hall_coefficient_1e-10_m3_C_from_1836_distinct_k_points": {"equal_mean_free_paths": {"field along a": 6.36, "field along c": -5.45, "mean": 2.42}, "equal_relaxation_times": {"field along a": 5.74, "field along c": -9.14, "mean": 0.777}}, "largest_difference_from_dft's_PBEsol_as_percent_of_its_largest_component": {"equal_mean_free_paths": 0.6, "equal_relaxation_times": 0.4}}, "copper_calculated_likewise": {"Hall_coefficient_at_295_K_1e-10_m3_C": {"with_the_phonons'_scattering": {"r²SCAN": -0.399, "PBEsol": -0.389, "RPBE": -0.477}, "equal_mean_free_paths": {"r²SCAN": -0.357, "PBEsol": -0.358, "LAK": -0.35, "HSE06": -0.375}, "equal_relaxation_times": {"r²SCAN": -0.452, "PBEsol": -0.453, "LAK": -0.444, "HSE06": -0.472}}, "transverse_magnetoresistance_at_100_T_nm_percent": {"r²SCAN": 0.027, "PBEsol": 0.027, "LAK": 0.027, "HSE06": 0.028}}, "structure_in_r²SCAN": {"conventional_cell": {"lengths_A": [4.1616, 4.1616, 12.4085], "angles_deg": [90.0, 90.0, 90.0]}, "primitive_vectors_A": [[-2.0808, 2.0808, 6.2042], [2.0808, -2.0808, 6.2042], [2.0808, 2.0808, -6.2042]], "fractional_sites": [["Ba", 0.0, 0.0, 0.0], ["Ru", 0.75, 0.25, 0.5], ["Ru", 0.25, 0.75, 0.5], ["As", 0.349, 0.349, 0.0], ["As", 0.651, 0.651, 0.0]]}, "run_times": ["r²SCAN relaxation of the crystal, with a search for lower electronic states, in our DFT code (5 atoms): 275 s on 32 vCPUs (AMD EPYC).", "r²SCAN Fermi sheets at 295 K, with their orbits in a magnetic field, in our DFT code (5 atoms): 63 s on 16 vCPUs (AMD EPYC).", "r²SCAN Fermi sheets at 0 K, with their orbits in a magnetic field, in our DFT code, 2 runs (5 atoms): 24 to 38 s each on 16 vCPUs (AMD EPYC, Intel Xeon).", "PBEsol Fermi sheets at 295 K, with their orbits in a magnetic field, in our DFT code (5 atoms): 50 s on 16 vCPUs (AMD EPYC).", "LAK Fermi sheets at 295 K, with their orbits in a magnetic field, in our DFT code (5 atoms): 50 s on 16 vCPUs (Intel Xeon).", "HSE06 Fermi sheets at 295 K, with their orbits in a magnetic field, in our DFT code (5 atoms): 95 s on 16 vCPUs (AMD EPYC).", "r²SCAN with spin–orbit coupling Fermi sheets at 295 K, with their orbits in a magnetic field, in our DFT code (5 atoms): 344 s on 16 vCPUs (Intel Xeon)."]}